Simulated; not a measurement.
{"formula": "NaAgBe2F6", "space_group": "C2/c", "property": "orbital make-up of the electronic states", "method": {"name": "r²SCAN, with Löwdin's projections of the states", "program": "our DFT code", "known_error": "In our tests on 61 crystals, our DFT code and VASP agreed within 0.05 eV on a centre and 1 point on a share nine times in ten, but another choice of orbitals often changes a share by 10 to 60% of itself, and typically moves a centre by 0.1 eV, or by 0.3 for an early metal's d and 0.7 for a metal's p."}, "notes": ["Our DFT code projects the states on free atoms' orbitals, made orthogonal by Löwdin's method, and our own script averages over energy, so counts and shares are approximate.", "A shell's centre is the mean energy of the middle 80% of its filled states, over all its element's atoms, and its marks are the means around their 10% and 90% points. Its count includes its share of the bonds, so a formally empty shell has one too.", "What a shell has below the lowest energy that is counted, as in the 2s bands of N, O and F, is left out, so its count can be short.", "Energies are from the valence-band top, and states are counted down to −12 eV. A shell may have gaps between its marks, so its centre is a mean and needn't be a level. Weight in a distant band can pull a mark far out, and the centre too.", "The shares of the highest filled and the lowest empty state are means over any states that are degenerate with them. Those within 0.3 eV can differ, since a flatter band nearby can outweigh that state.", "The remaining notes are on the crystal's structure and ground state.", "r²SCAN puts Cu's and Ag's filled d levels too high, so such a compound's gap is typically 1 to 2 eV too narrow, and can close."], "caution": "Some of these results are doubtful; see the notes after them.", "structure": {"cell": {"a": 9.844, "b": 9.531, "c": 5.083, "beta": 102.51}, "sites": [["Na", "4e", 0, 0.1012, 0.25], ["Ag", "4e", 0, 0.6929, 0.25], ["Be", "8f", 0.2125, 0.4148, 0.2627], ["F", "8f", 0.13, 0.0857, 0.6705], ["F", "8f", 0.1433, 0.2746, 0.1888], ["F", "8f", 0.1574, 0.4815, 0.5102]], "relaxed_in": "r²SCAN", "starting_structure": "a calculated one from the Alexandria database"}, "values": {"filled_shells": {"Ag 4d": {"electrons_per_atom": 10.0, "centre_eV": -0.62, "lower_mark_eV": -2.0, "upper_mark_eV": -0.1}, "F 2p": {"electrons_per_atom": 5.7, "centre_eV": -4.03, "lower_mark_eV": -6.0, "upper_mark_eV": -2.8}}, "shares_within_0.3_eV_of_the_valence_band_top_percent": {"Ag 4d": 81, "F 2p": 17, "the rest": 2}, "shares_within_0.3_eV_of_the_conduction_band_bottom_percent": {"F 2p": 5, "Ag 4d": 1, "the rest": 95}, "shares_of_the_highest_filled_state_percent": {"Ag 4d": 80, "F 2p": 18, "the rest": 1}, "shares_of_the_lowest_empty_state_percent": {"F 2p": 3, "Ag 4d": 1, "the rest": 96}}, "ground_state": {"method": "r²SCAN", "program": "our DFT code", "energy_above_hull_meV_per_atom": 2, "magnetic_order": "none"}, "notes_on_the_results": {"notes": ["The rest of the states lies in shells that aren't named, such as most elements' outer s, or in no orbital, as between the atoms. At the conduction-band bottom it is so large that the named shells are a poor description. Most metals' empty p shells aren't projected on, so their neighbours' counts and shares take in part of that weight."]}, "run_times": {"this_property": ["Our DFT code, r²SCAN single point with density of states (20 atoms, 80 k-points, 704-point k-mesh for the density of states): 19 s on 16 vCPUs (AMD EPYC)."]}}